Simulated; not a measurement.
{"formula": "LaNiC2", "space_group": "Cc", "property": "orbital make-up of the electronic states", "method": {"name": "r²SCAN, with Löwdin's projections of the states", "program": "our DFT code", "known_error": "In our tests on 61 crystals, our DFT code and VASP agreed within 0.05 eV on a centre and 1 point on a share nine times in ten, but another choice of orbitals often changes a share by 10 to 60% of itself, and typically moves a centre by 0.1 eV, or by 0.3 for an early metal's d and 0.7 for a metal's p."}, "notes": ["Our DFT code projects the states on free atoms' orbitals, made orthogonal by Löwdin's method, and our own script averages over energy, so counts and shares are approximate.", "A shell's centre is the mean energy of the middle 80% of its filled states, over all its element's atoms, and its marks are the means around their 10% and 90% points. Its count includes its share of the bonds, so a formally empty shell has one too.", "Energies are from the Fermi level, and states are counted down to −12 eV, or −17 for La 5d and C 2p. A shell may have gaps between its marks, so its centre is a mean and needn't be a level. Weight in a distant band can pull a mark far out, and the centre too.", "Densities of states are of both spins, and are converged to about 5%, except beside narrow peaks and in dips. Those at the Fermi level are averaged over about 0.1 eV, so beside a steep edge they take in its tail.", "The rest of the states lies in shells that aren't named, such as most elements' outer s, or in no orbital, as between the atoms. Most metals' empty p shells aren't projected on, so their neighbours' counts and shares take in part of that weight.", "The d shell of La is wide enough to take in part of the neighbours' states, so its weight in the filled states and at the Fermi level can be too high.", "The f shell of La is empty in the free atom, so its count is mixed in from other states, and its weight in the filled states and at the Fermi level depends much on the projection."], "caution": "The crystal's structure or ground state is in some doubt; see the notes after the results.", "structure": {"cell": {"a": 5.468, "b": 5.486, "c": 7.526, "beta": 102.86}, "sites": [["La", "4a", 0, 0.0801, 0], ["Ni", "4a", 0.0567, 0.4252, 0.6977], ["C", "4a", 0.3328, 0.1804, 0.7778], ["C", "4a", 0.481, 0.0779, 0.9277]], "relaxed_in": "r²SCAN", "starting_structure": "a calculated one from the Alexandria database"}, "values": {"filled_shells": {"La 5d": {"electrons_per_atom": 2.0, "centre_eV": -3.7, "lower_mark_eV": -9.0, "upper_mark_eV": -0.4}, "La 4f": {"electrons_per_atom": 0.2, "centre_eV": -2.99, "lower_mark_eV": -6.9, "upper_mark_eV": -0.5}, "Ni 3d": {"electrons_per_atom": 8.7, "centre_eV": -2.76, "lower_mark_eV": -4.9, "upper_mark_eV": -1.8}, "C 2p": {"electrons_per_atom": 3.1, "centre_eV": -5.43, "lower_mark_eV": -9.9, "upper_mark_eV": -2.2}}, "states_at_the_fermi_level_per_eV_per_atom": 0.41, "mean_states_per_eV_per_atom_in_ranges_from_the_fermi_level": {"−1.5 to 0 eV": 0.19, "−0.3 to 0 eV": 0.34, "0 to 0.3 eV": 0.51, "0 to 1.5 eV": 0.54}, "shares_at_the_fermi_level_percent": {"La 5d": 37, "Ni 3d": 29, "C 2p": 20, "La 4f": 5, "the rest": 9}, "states_at_the_fermi_level_per_eV_per_atom_of_its_element": {"La 5d": 0.6, "La 4f": 0.076, "Ni 3d": 0.48, "C 2p": 0.16}}, "ground_state": {"method": "r²SCAN", "program": "our DFT code", "energy_above_hull_meV_per_atom": 15, "magnetic_order": "none"}, "notes_on_the_results": {"notes": ["Within 1.5 eV of the Fermi level the density of states, per eV and atom and averaged over about 0.1 eV, is highest (0.66) at +0.70 eV. Unaveraged, it is under 0.002, as in a gap or a very light band, from about −1.23 to −0.88 eV.", "The remaining notes are on the crystal's structure and ground state.", "The crystal lies 15 meV per atom above another structure of this formula, one from the Materials Project in space group Amm2."]}, "run_times": {"this_property": ["Our DFT code, r²SCAN single point with density of states (8 atoms, 405 k-points, 2,601-point k-mesh for the density of states): 58 s on 16 vCPUs (Intel Xeon)."]}}